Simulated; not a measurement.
{"what": "The passage of one Al atom through monolayer h-BN with no defect.", "series": ["Metals through monolayer h-BN with no defect (the metal changes)", "Al through monolayer h-BN with no defect, under biaxial tension (the strain changes)", "Al through openings in monolayer h-BN (the opening changes)", "Al through sheets with no defect (the sheet changes)"], "method": "Plane-wave PAW DFT in our DFT code, with a smooth cutoff about 510 eV, Gaussian smearing of 0.01 eV, a dipole correction and a search for lower electronic states at each minimum and top. Structures, and every value that names no other method, are from r²SCAN+rVV10 on Γ alone, at its own lattice constant. The values of HSE06+rVV10, rev-vdW-DF2, RPBE are single points at those structures, and not their own minima or saddles. HSE06's rVV10 has our DFT code's own fitted damping. RPBE has no dispersion. The periodic cell is neutral, with one guest, and the sheet free-standing, with no substrate, metal film or field. Energies are static, with no zero-point or thermal terms, and with collinear spin and no spin–orbit coupling.", "search": "The learned potential PET-MAD-S 1.6 proposed the structures: it dropped the atom on up to ten spots of each face (or of one, where they're alike) and put it at 16 random places in the sheet, all within 2.3 Å of the cell's middle, and relaxed 1 way through, of which 1 had its minima relaxed in DFT. The minima and tops given here were then relaxed in r²SCAN+rVV10, with every atom free and the cell fixed, the tops by a climbing elastic band. The atom was also dropped on any of the usual sites that those lacked in r²SCAN+rVV10 itself. The path is the lowest over all those hops, which may be joined through copies by symmetry. Hops that looked far lower than the highest weren't climbed. No path was tried on which the atom stays behind in place of one of the sheet's, so a lower route may exist.", "lab_check": "The barriers are unchecked, as we found no measured one for a metal's passage through a known opening. Against related measurements, mostly on supported sheets or bulk crystals, r²SCAN+rVV10 missed two of our marks. Taking a top under the free atom's energy plus 0.3 eV as passable, it gave 4 of 5 reported outcomes (3 of them inferred with DFT's help), but not the only one that was blocked, Au at bilayer silica. For K on graphene it gave a binding 46% (0.46 eV) stronger, and a height just over 7% lower, than those on graphite, against marks of 25% and 7%. It met our marks on 6 bond lengths in graphene's holes (1.2% off on average; 4 are EXAFS fits of N-doped carbon powders) and on adatoms' sites and magnetism (5 of 6 right, but not Co's site).", "known_errors": "The search can miss a lower path or minimum. A second one, with other random starts and twice the effort, moved 5 of 58 random cases' barriers by over 0.1 eV: one down by 0.4 eV (53%), and four up by 8 to 14%. Another learned potential led DFT to a barrier over 0.1 eV lower in 2 of 27 (by 4 to 5%), and to such a deeper minimum in 1 of 28 (by 7% of its binding). Cells about twice as large moved 10 barriers by 0.05 eV on average (1.5% of their mean, but 45% of the smallest), and their binding energies by up to 7%, though the cases that depend most on the k-mesh weren't among them. In 4 cases VASP, on the same structures, differed by up to 0.02 eV in the barrier (at most 8%) and up to 0.13 eV in the binding energy (29% of that one).", "definitions": "A minimum counts if the guest has pulled none of the sheet's atoms from its place, or else only where no other was found. A landing is the lowest such one that an atom dropped from that side relaxed into, which can lie within the sheet, or at which the proposed paths stopped at over 0.5 Å from the middle on that side, if the way from there has the same top. A barrier is the path's top over that landing, so it leaves out the energy to get away again afterwards. The binding energy is the free atom's and the empty sheet's, less that of the deepest minimum that counts, which needn't lie on the path. A height is over the sheet's middle plane, as that lies about the atom. The solid metal is fcc Al.", "empty_sheet": {"cell": "B36N36", "unstrained_lattice_constant_A": 2.499, "faces_are_alike": true, "widest_straight_channel_radius_to_the_nuclei_A": 1.44, "buckling_A": 0.01, "cell_moment_muB": {"r²SCAN+rVV10": 0.0, "HSE06+rVV10": 0.0, "rev-vdW-DF2": 0.0, "RPBE": 0.0}, "highest_filled_and_lowest_empty_level_from_the_upper_vacuum_eV": {"r²SCAN+rVV10": [-6.04, -0.84], "HSE06+rVV10": [-6.58, -1.03]}}, "free_atom_moment_muB": {"r²SCAN+rVV10": 1.0, "HSE06+rVV10": 1.0, "rev-vdW-DF2": 1.0, "RPBE": 1.0}, "energies": {"barrier_from_above_eV": {"r²SCAN+rVV10": 5.69, "HSE06+rVV10": 6.11, "rev-vdW-DF2": 5.66, "RPBE": 5.28}, "binding_energy_eV": {"r²SCAN+rVV10": 0.3, "HSE06+rVV10": 0.32, "rev-vdW-DF2": 0.32, "RPBE": -0.04}, "top_over_the_free_atom_eV": {"r²SCAN+rVV10": 5.4, "HSE06+rVV10": 5.78, "rev-vdW-DF2": 5.34, "RPBE": 5.32}, "deepest_minimum_over_the_solid_metal_eV": {"r²SCAN+rVV10": 3.44}, "top_over_the_solid_metal_eV": {"r²SCAN+rVV10": 9.13}}, "agreement": {"barrier_from_above": "The 4 functionals span 0.83 eV (15% of r²SCAN+rVV10's value), and agree on the sign.", "binding_energy": "The 4 functionals span 0.36 eV (120% of r²SCAN+rVV10's value), and differ in sign.", "top_over_the_free_atom": "The 4 functionals span 0.46 eV (9% of r²SCAN+rVV10's value), and agree on the sign."}, "rates": {"about": "log₁₀ of the passages a second of an atom at the upper landing, by Arrhenius's law with an assumed, and not calculated, attempt frequency of 10¹³ per second. It leaves out getting away on the far side, and the atom's leaving by easier ways.", "at_100_C": {"r²SCAN+rVV10": -63.8, "HSE06+rVV10": -69.5, "rev-vdW-DF2": -63.4, "RPBE": -58.3, "spread_in_decades": 11.2}, "at_400_C": {"r²SCAN+rVV10": -29.6, "HSE06+rVV10": -32.7, "rev-vdW-DF2": -29.4, "RPBE": -26.5, "spread_in_decades": 6.2}}, "landing_from_above": {"height_A": 2.7, "nearest_neighbours_A": {"N": [2.67], "B": [3.0, 3.02]}, "guest_hirshfeld_moment_muB": 0.75, "guest_bader_charge_e": 0.11, "largest_move_of_a_sheet_atom_A": 0.12, "cell_moment_muB": {"r²SCAN+rVV10": 1.0, "HSE06+rVV10": 1.0, "rev-vdW-DF2": 1.0, "RPBE": 1.0}, "highest_filled_and_lowest_empty_level_from_the_upper_vacuum_eV": {"r²SCAN+rVV10": [-3.16, -2.43], "HSE06+rVV10": [-3.33, -2.25]}}, "top_of_the_path": {"height_A": 1.44, "nearest_neighbours_A": {"N": [1.9, 1.94], "B": [2.08, 2.09]}, "guest_hirshfeld_moment_muB": 0.42, "guest_bader_charge_e": 1.87, "sheet_bonds_opened": ["B–N from 1.44 to 2.54 Å", "B–N from 1.44 to 2.77 Å"], "largest_move_of_a_sheet_atom_A": 1.91, "cell_moment_muB": {"r²SCAN+rVV10": 1.0, "HSE06+rVV10": 1.0, "rev-vdW-DF2": 1.0, "RPBE": 1.0}, "highest_filled_and_lowest_empty_level_from_the_upper_vacuum_eV": {"r²SCAN+rVV10": [-4.79, -2.99], "HSE06+rVV10": [-5.15, -2.92]}, "energy_of_bending_the_sheet_alone_eV": 10.84}, "path": {"about": "From above to below, in r²SCAN+rVV10. Energies count from the landing from above, and the images' include the smearing's entropy.", "steps": [{"minimum_eV": 0.0, "height_A": 2.7, "nearest_neighbours_A": {"N": [2.67], "B": [3.0, 3.02]}}, {"hop": "climbed", "top_eV": 5.69, "images_height_A": [2.71, 2.7, 2.42, 1.44, -0.29, -1.07, -2.4, -2.75, -2.7], "images_eV": [0.0, 0.0, 0.79, 5.69, 4.61, 4.47, 0.48, 0.0, 0.0], "images_cell_moment_muB": [1.0, 1.0, 1.0, 1.0, 1.0, 1.0, 1.0, 1.0, 1.0]}, {"minimum_eV": 0.0, "height_A": -2.7, "nearest_neighbours_A": {"N": [2.67], "B": [3.0, 3.02]}}]}, "structures": {"about": "Cartesian positions in Å, from r²SCAN+rVV10, of the guest and of 24 of the sheet's atoms about its way.", "cell": [[14.996, 0.0, 0.0], [-7.498, 12.987, 0.0], [0.0, 0.0, 14.0]], "empty": ["B 0.00 1.44 0.00", "N 1.25 0.72 0.00", "B -1.25 3.61 0.00", "N 0.00 2.89 0.00", "N -1.25 5.05 0.00", "B 1.25 -0.72 0.00", "N 2.50 -1.44 0.00", "B 2.50 1.44 0.00", "N 3.75 0.72 0.00", "B 1.25 3.61 0.00", "N 2.50 2.89 0.00", "N 1.25 5.05 0.00", "B -5.00 1.44 0.00", "N -3.75 0.72 0.00", "B -2.50 -2.89 0.00", "B -3.75 -0.72 0.00", "N -2.50 -1.44 0.00", "B -2.50 1.44 0.00", "N -1.25 0.72 0.00", "B -3.75 3.61 -0.01", "N -2.50 2.89 0.00", "B 0.00 -2.89 0.00", "B -1.25 -0.72 0.00", "N 0.00 -1.44 0.00"], "landing_from_above": ["Al -0.98 0.58 2.76", "B 0.01 1.45 0.07", "N 1.25 0.72 0.03", "B -1.25 3.61 0.01", "N 0.00 2.89 -0.01", "N -1.25 5.05 -0.01", "B 1.25 -0.72 0.03", "N 2.50 -1.44 0.01", "B 2.50 1.44 0.01", "N 3.75 0.72 0.00", "B 1.25 3.61 -0.02", "N 2.50 2.89 -0.01", "N 1.25 5.05 -0.03", "B -5.00 1.44 0.01", "N -3.75 0.72 0.01", "B -2.50 -2.89 -0.02", "B -3.75 -0.72 -0.01", "N -2.50 -1.45 -0.03", "B -2.51 1.45 0.05", "N -1.25 0.72 0.12", "B -3.75 3.61 0.02", "N -2.50 2.89 0.03", "B 0.00 -2.89 0.02", "B -1.26 -0.73 0.06", "N 0.00 -1.44 0.04"], "top_of_the_path": ["Al -1.16 1.97 2.09", "B 0.43 0.71 1.59", "N 1.47 0.51 0.72", "B -1.31 3.71 0.19", "N -0.18 3.05 0.81", "N -1.27 5.09 -0.21", "B 1.34 -0.84 0.19", "N 2.53 -1.47 -0.28", "B 2.55 1.41 0.38", "N 3.76 0.73 -0.04", "B 1.14 3.62 0.52", "N 2.44 2.86 0.44", "N 1.21 5.05 0.20", "B -5.03 1.49 0.04", "N -3.80 0.82 0.48", "B -2.49 -2.85 0.19", "B -3.72 -0.66 0.45", "N -2.46 -1.42 0.52", "B -2.81 1.80 0.84", "N -0.80 0.13 1.76", "B -3.80 3.67 -0.28", "N -2.59 3.00 0.08", "B 0.01 -2.91 -0.13", "B -1.12 -0.91 0.82", "N 0.06 -1.51 0.21"]}, "run_times": ["relaxation with r²SCAN+rVV10 in our DFT code (2 atoms): 4 s on 8 vCPUs (AMD EPYC).", "starting structures, relaxed by the learned potential PET-MAD-S 1.6 (72 atoms): 69 s on 4 vCPUs (AMD EPYC).", "r²SCAN+rVV10 relaxations in our DFT code, with searches for lower electronic states, 10 runs (72 to 73 atoms): 25 to 151 s each on 16 vCPUs (AMD EPYC, Intel Xeon).", "a search for resting places and paths, by the learned potential PET-MAD-S 1.6 (73 atoms): 743 s on 8 vCPUs (Intel Xeon).", "r²SCAN+rVV10 climbing elastic band in our DFT code, with a search for lower electronic states at its top (73 atoms): 921 s on 16 vCPUs (AMD EPYC).", "single points in our DFT code, with searches for lower electronic states, by r²SCAN+rVV10, rev-vdW-DF2, RPBE, 4 runs (1 to 73 atoms): 69 to 500 s each on 16 vCPUs (AMD EPYC).", "HSE06+rVV10 single point in our DFT code, started from r²SCAN+rVV10's, with searches for lower electronic states, 4 runs (1 to 73 atoms): 20 to 45 s each on one H200.", "single points in our DFT code, with searches for lower electronic states, by r²SCAN+rVV10 (72 atoms): 27 s on 16 vCPUs (AMD EPYC).", "r²SCAN+rVV10 relaxation of the solid metal in our DFT code (1 atoms): 8 s on 8 vCPUs (AMD EPYC)."]}